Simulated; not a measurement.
{"formula": "In2SnSe", "space_group": "I-42d", "property": "surface energy and work function", "of": {"face": "(1 0 1)", "terminations": ["In, with Se at 0.70 Å, In at 1.41 Å and Se at 2.12 Å beneath it as cut", "Sn, with In at 0.71 Å and Sn at 1.42 Å beneath it as cut"]}, "method": {"name": "r²SCAN+rVV10 on a slab", "program": "dft", "known_error": "In our r²SCAN tests, work functions were 0.2 eV too low on average and up to 0.7 (37 faces of 16 crystals), and five elements' mean surface energies within 21% of measurement; compounds' are untested."}, "notes": ["The surface stress is rough: in our test on one face of a metal, it went from 0.8 to 1.9 N/m with the mesh and the thickness.", "The cut breaks 6.6 In–Sn (2.78 Å) and 2.2 In–Se (2.76 Å) bonds per nm², for the two new faces together.", "The slab's two sides differ, so its energy and stress are their means, and any pair of numbers is in the order of the terminations.", "The slab is bare and stoichiometric. A learned potential (PET-OMat) chose its cut and starting positions, from which r²SCAN+rVV10 relaxed it, with its middle held. A reconstruction may have been missed, and no other thickness was tried.", "The values leave out spin–orbit coupling."], "caution": "Some of these results are doubtful; see the notes after them.", "values": {"mean_surface_energy_J_per_m2": 0.63, "work_function_eV": [3.74, 4.63], "mean_tensile_surface_stress_averaged_over_directions_N_per_m": 1.0, "outer_atoms_move_out_from_slab_middle_A": [{"In": -0.73}, {"Sn": 0.06}]}, "structure": {"cell": {"a": 6.34, "c": 12.959}, "sites": [["In", "8d", 0.2526, 0.25, 0.125], ["Sn", "4a", 0, 0, 0], ["Se", "4b", 0, 0, 0.5]], "relaxed_in": "r²SCAN+rVV10", "starting_structure": "a calculated one from the Alexandria database", "slab": {"atoms": 24, "thickness_A": 17.1, "surface_cell": {"a": 6.34, "b": 7.88, "gamma": 113.7}}}, "ground_state": {"method": "r²SCAN+rVV10", "program": "dft", "energy_above_hull_meV_per_atom": 54, "magnetic_order": "none"}, "notes_on_the_results": {"notes": ["Relaxing forms new Sn–Sn bonds of 3.04 Å.", "It moves In atoms by up to 1.5 Å, so the values are of a face that has rearranged, and may no longer end as it was cut.", "Another cut of this face gives 0.58 J/m², as the mean of its two sides.", "Another cut of this face gives 0.59 J/m².", "The remaining notes are on the crystal's structure and ground state.", "The ground state's bands, in r²SCAN+rVV10, touch or overlap only slightly, and that functional can close a real gap."]}, "run_times": {"this_property": ["The learned potential PET-OMat, first guess at the structure, which DFT may not use (8 atoms): 8 s on 4 vCPUs (AMD EPYC).", "The learned potential PET-OMat, screening and relaxations of candidate slabs, 3 runs (at most 112 atoms): from 48 s (1 face) to 4.0 min (13 faces) on 16 vCPUs, summing to 6.1 min.", "r²SCAN+rVV10 relaxation in a fixed cell (24 atoms, 25 k-points, cell with vacuum, 5 steps): 81 s on 16 vCPUs (AMD EPYC).", "r²SCAN+rVV10 relaxation in a fixed cell (16 atoms, 36 k-points, cell with vacuum, 5 steps): 2.9 min on 4 vCPUs (Intel Xeon 6975P-C).", "r²SCAN+rVV10 single point (24 atoms, 49 k-points, cell with vacuum): 6 s on one H100 GPU.", "r²SCAN+rVV10 single point, 3 runs: from 19 s (8 atoms, 735 k-points) to 38 s (16 atoms, 81 k-points, cell with vacuum) on 16 vCPUs (AMD EPYC), summing to 83 s.", "r²SCAN+rVV10 single point with band energies (24 atoms, 49 k-points, bands at 20 k-points, cell with vacuum): 7 s on one H100 GPU.", "r²SCAN+rVV10 single point with band energies, 3 runs (cell with vacuum): from 42 s (16 atoms, 81 k-points, bands at 16 k-points) to 4.0 min (48 atoms, 35 k-points, bands at 17 k-points) on 16 vCPUs (AMD EPYC), summing to 8.3 min.", "r²SCAN+rVV10 relaxation in a fixed cell, 3 runs (cell with vacuum): from 3.0 min (48 atoms, 18 k-points, 8 steps) to 4.8 min (48 atoms, 20 k-points, 7 steps) on 16 vCPUs, summing to 11 min.", "r²SCAN+rVV10 single point, 6 runs: from 46 s (8 atoms, 756 k-points) to 3.0 min (48 atoms, 35 k-points, cell with vacuum) on 16 vCPUs (AMD EPYC), summing to 11 min.", "Together these used 11 vCPU-hours and 12 s of an H100.", "These runs were for 5 cuts of its faces together."]}}